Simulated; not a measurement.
{"formula": "TbFe6Sn6", "space_group": "Cmcm", "property": "Bader charges", "method": {"name": "r²SCAN, with Bader's analysis of the density", "program": "our DFT code", "known_error": "In our tests on ten compounds of lanthanides with 4f in the core, our DFT code's charge on the lanthanide was 0.03 to 0.08 e higher than VASP's, and no other element's differed by more."}, "notes": ["Sites are numbered by element in the order of the structure's list, and are given only where an element's atoms differ by 0.05 e or more.", "A Bader charge is not an oxidation state: in a salt it's usually smaller, and in an alloy it also counts how the atoms share the space.", "Our own script averages the atoms' charges, and gives any maximum of the density on a bond between two like atoms of a non-metal or metalloid to those atoms.", "Electrons between the atoms, as in an electride, count as an atom's unless the density has a maximum there.", "The values leave out spin–orbit coupling.", "The remaining notes are on the crystal's structure and ground state.", "Tb is calculated as trivalent, with its 4f electrons held in the core, so their moment and levels are left out. Its PAW file is pslibrary's, regenerated with an added f projector that was set by agreement with VASP.", "r²SCAN puts the magnetic metals Cr, Fe and Co too low in energy beside many of their compounds, so one that has been made can seem unstable, most of all where that element is among its competing phases. r²SCAN puts grey tin, the reference for Sn, about 0.1 eV per atom too far below white tin, the metal (against the real difference in Mehl et al., arXiv:2010.07168). So a metal's formation energy can be about 0.1 eV too high for each Sn atom, as our fit to measured intermetallics also finds, with a wide scatter. That changes its energy above the hull only where elemental Sn is a competing phase.", "r²SCAN can give a metal moments that are too large, or that the real one lacks, and can choose the wrong order."], "caution": "The crystal's structure or ground state is in some doubt; see the notes after the results.", "values": {"mean_charges_e": {"Tb": 1.4, "Fe": 0.01, "Sn": -0.24}, "charges_of_unlike_sites_e": {"Sn1": -0.14, "Sn2": 0.02, "Sn3": -0.33, "Sn4": -0.48, "Sn5": -0.26}, "mean_basin_volumes_Å3": {"Tb": 16.9, "Fe": 13.7, "Sn": 21.4}}, "structure": {"cell": {"a": 8.969, "b": 18.713, "c": 5.424}, "sites": [["Tb", "4c", 0, 0.1283, 0.25], ["Fe", "8d", 0.25, 0.25, 0], ["Fe", "8e", 0.2468, 0, 0], ["Fe", "8g", 0.247, 0.8751, 0.25], ["Sn", "4c", 0, 0.2956, 0.25], ["Sn", "4c", 0, 0.46, 0.25], ["Sn", "4c", 0, 0.7893, 0.25], ["Sn", "4c", 0, 0.9581, 0.25], ["Sn", "8g", 0.1637, 0.6247, 0.25]], "relaxed_in": "r²SCAN", "starting_structure": "a measured one from the Crystallography Open Database"}, "ground_state": {"method": "r²SCAN", "program": "our DFT code", "energy_above_hull_meV_per_atom": 70, "magnetic_order_without_4f_moments": "antiferromagnetic", "kind_of_order_is_decided_in_this_method": false}, "notes_on_the_results": {"notes": ["The remaining notes are on the crystal's structure and ground state.", "The magnetic order is undecided, since the lowest states are too close to rank with confidence."]}, "run_times": {"this_property": ["Our DFT code, r²SCAN single point with Bader charges (52 atoms, 96 k-points, spin-polarised): 6.4 min on 16 vCPUs (AMD EPYC)."]}}